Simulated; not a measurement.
{"formula": "Cs2LiAl3F12", "space_group": "R-3m", "property": "effective masses", "method": {"name": "r²SCAN without spin–orbit coupling or phonons, as the bare bands' conductivity masses, averaged over each edge's carriers at 300 K", "program": "The DFT code and BoltzTraP2 26.3.1", "known_error": "We have no test on bands as narrow as its holes', whose masses depend strongly on the functional, and whose real carriers often hop as small polarons, while in our tests the electrons' masses of 12 semiconductors were 8% off HSE06's."}, "notes": ["A carrier's mass is the harmonic mean over directions.", "The distance to the next band is the least at one k-point, among the states within 0.1 eV of the edge.", "Coordinates of k are in the reciprocal axes of the conventional cell.", "The remaining notes are on the crystal's structure and ground state.", "The gap of a halide in r²SCAN is typically 25 to 35% too narrow, by our tests."], "values": {"electron_mass_mₑ": 0.51, "electron_masses_by_direction_mₑ": {"in the ab plane": 0.52, "along c": 0.49}, "electron_density_of_states_mass_mₑ": 0.5, "effective_density_of_conduction_states_at_300_K_per_cm3": 9e+18, "conduction_bottom_at": "Γ", "distance_to_the_next_conduction_band_eV": 1.42, "hole_mass_mₑ": 13, "hole_masses_by_direction_mₑ": {"in the ab plane": 14, "along c": 10}, "hole_density_of_states_mass_mₑ": 23, "effective_density_of_valence_states_at_300_K_per_cm3": 2.8e+21, "valence_top_at": "near k = (0.21, 0, 1.31)", "distance_to_the_next_valence_band_eV": 0.0}, "structure": {"cell": {"a": 6.974, "c": 17.488}, "sites": [["Cs", "6c", 0, 0, 0.373], ["Li", "3a", 0, 0, 0], ["Al", "9d", 0.5, 0, 0.5], ["F", "18h", 0.1255, 0.8745, 0.1821], ["F", "18h", 0.1385, 0.8615, 0.9317]], "relaxed_in": "r²SCAN", "starting_structure": "a measured one from the Crystallography Open Database"}, "ground_state": {"method": "r²SCAN", "program": "dft", "energy_above_hull_meV_per_atom": 0, "magnetic_order": "none"}, "run_times": {"this_property": ["r²SCAN single point with band energies, 2 runs (18 atoms, 50 k-points): 7 s (bands at 1 k-point) and 16 s (bands at 32 k-points) on 4 vCPUs (AMD EPYC).", "r²SCAN single point with band energies, 4 runs (18 atoms, 50 k-points): from 11 s (bands at 160 k-points) to 17 s (bands at 320 k-points) on 16 vCPUs (AMD EPYC), summing to 55 s.", "BoltzTraP2, band interpolation and Boltzmann transport (18 atoms, 10 bands, 347 irreducible k-points): 6 s on 4 vCPUs (AMD EPYC).", "Together these used 17 vCPU-minutes."]}}